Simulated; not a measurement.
{"formula": "EuZrAs2", "space_group": "R-3m", "property": "Bader charges", "method": {"name": "r²SCAN, with Bader's analysis of the density", "program": "our DFT code", "known_error": "In our tests on over 100 crystals, our DFT code's and VASP's mean charges of an element differed by 0.01 e in the median, and by about 0.3 e at most, in perchlorates, where our DFT code's match a calculation with all the electrons."}, "notes": ["A Bader charge is not an oxidation state: in a salt it's usually smaller, and in an alloy it also counts how the atoms share the space.", "Our own script averages the atoms' charges, and gives any maximum of the density on a bond between two like atoms of a non-metal or metalloid to those atoms.", "Electrons between the atoms, as in an electride, count as an atom's unless the density has a maximum there.", "The remaining notes are on the crystal's structure and ground state.", "r²SCAN can make the volume of a compound of divalent Eu 5% too small.", "r²SCAN can choose the wrong magnetic order in a metal."], "caution": "The crystal's structure or ground state is in some doubt; see the notes after the results.", "values": {"mean_charges_e": {"Eu": 1.39, "Zr": 1.8, "As": -1.59}, "mean_basin_volumes_Å3": {"Eu": 19.4, "Zr": 14.8, "As": 30.2}}, "structure": {"cell": {"a": 4.007, "c": 20.434}, "sites": [["Eu", "3a", 0, 0, 0], ["Zr", "3b", 0, 0, 0.5], ["As", "6c", 0, 0, 0.2412]], "relaxed_in": "r²SCAN", "starting_structure": "a calculated one from the Alexandria database"}, "ground_state": {"method": "r²SCAN", "program": "our DFT code", "energy_above_hull_meV_per_atom": 0, "magnetic_order": "antiferromagnetic"}, "notes_on_the_results": {"notes": ["The remaining notes are on the crystal's structure and ground state.", "r²SCAN puts europium's filled 4f states too high, which often closes a gap. In that functional the crystal's electrons nearly fill whole bands, so the real one may well be a semiconductor."]}, "run_times": {"this_property": ["Our DFT code, r²SCAN single point with Bader charges (8 atoms, 1,352 k-points, spin-polarised): 19 s on 16 vCPUs (AMD EPYC)."]}}